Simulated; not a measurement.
{"material": "amorphous Al₅₁Ti₃₆Hf₁₃ oxide", "family": "amorphous high-κ oxides", "design": {"base": "Al", "second": "Hf", "second_percent": 13, "third": "Ti", "third_percent": 36, "fourth": null, "fourth_percent": 0, "nitrogen": 0}, "nominal_atomic_percent": {"Al": 18.58, "Hf": 4.74, "O": 63.57, "Ti": 13.11}, "method": "One cell of this glass, which learned potentials quenched from the melt and DFT then relaxed. One cell's values scatter about the glass's. Springs kept the hot anions from pairing. So fast a quench leaves more disorder than a real glass has, and the composition may really crystallise or unmix. VASP then calculated the cells in r²SCAN+rVV10 at one k-point, without spin. A cell counts as relaxed if no force is over 0.15 eV/Å. A learned potential proposes how the ions follow a strain or a field, and directions in which it slides are pinned. That can leave one cell's modulus a fifth too high. The moduli are Voigt's averages, an upper bound. Neighbours are counted within 1.32 times the cation's usual distance to its three nearest anions, and their means are over the cations. The mean bond length averages each kind of bond's median. The formation energy is from the elements' crystals and molecules, whose runs had their own cutoff and k-meshes, with no correction. The electrons' responses are plain r²SCAN's. The spectrum is of independent electrons on a finer mesh, with the empty bands raised by HSE06's shift. Tauc's line is fitted where α is 30,000 to 200,000 per cm, and no gap is given where it ends well below the cells' lowest transitions. The index is at 633 nm, from ε∞ in a finite field, with that spectrum's dispersion.", "check_against_measurements": {"summary": "Against measurements on dense films and bulk glasses of oxides and oxynitrides, this method's mean error, and its root-mean-square error in a change, were: density 1% low and 5% (45 cases); Young's modulus 18% low and 21% (29 cases); index 1% high and 3% (34 cases); dielectric constant κ 3% low and 37% (76 cases); Tauc gap 13% low and 23% (31 cases, and 1 with no value). Over amorphous materials of all sorts, they were 1% high and 2% for 50 bond lengths, and 1% high and 13% for 53 coordination numbers. No formation energy or thermal conductivity was compared.", "properties": {"density": {"bar": "met", "least_change_taken_as_resolved": "12%"}, "Young's modulus": {"bar": "missed, with an error in a change of 21% (23% among films), against a bar of 11% and 64% for predicting no change", "least_change_taken_as_resolved": "26%"}, "refractive index": {"bar": "missed, with an error in a change of 4.1% among films, against a bar of 3.5% and 19% for predicting no change", "least_change_taken_as_resolved": "7%"}, "dielectric constant κ": {"bar": "missed, with an error in a change of 37% (45% among films), against a bar of 15% and 90% for predicting no change", "least_change_taken_as_resolved": "57%"}, "Tauc gap": {"bar": "missed, with an error in a change of 23%, against a bar of 9% and 39% for predicting no change", "least_change_taken_as_resolved": "26%"}, "mean bond length": {"bar": "missed, with an error in a change of 2.7% among films, against a bar of 2% and 22% for predicting no change", "least_change_taken_as_resolved": "4%"}, "mean coordination number": {"bar": "missed, with an error in a change of 13% (15% among films), against a bar of 10% and 69% for predicting no change", "least_change_taken_as_resolved": "17%"}}}, "atoms_in_the_cell": {"Al": 18, "Hf": 5, "O": 63, "Ti": 13}, "density_g_per_cm3": 4.418, "youngs_modulus_gpa": 128.705, "mean_coordination": 5.306, "mean_bond_length_angstrom": 1.911, "formation_energy_ev_per_atom": -3.289, "bulk_modulus_gpa": 116.363, "shear_modulus_gpa": 48.913, "failures": [], "structure_from_the_learned_potential": {"cubic_cell_side_angstrom": 10.414, "positions_angstrom": {"Al": [[9.932, 3.901, 9.075], [5.651, 6.475, 10.336], [6.521, 3.839, 0.837], [10.298, 8.271, 2.046], [7.971, 4.697, 5.406], [2.802, 4.187, 4.403], [5.352, 4.068, 4.237], [6.677, 1.072, 1.912], [4.164, 1.984, 2.229], [2.666, 8.078, 0.439], [9.898, 5.927, 3.754], [6.911, 4.294, 8.293], [2.275, 7.011, 3.469], [3.928, 9.598, 2.369], [0.507, 5.727, 7.07], [2.852, 0.87, 10.031], [0.125, 0.709, 9.349], [1.531, 0.804, 1.915]], "Hf": [[2.64, 7.859, 6.623], [4.174, 5.119, 7.421], [4.456, 8.966, 8.849], [3.554, 0.194, 5.194], [7.591, 1.38, 5.378]], "O": [[4.192, 4.575, 5.501], [10.005, 4.143, 3.412], [8.801, 10.215, 5.847], [2.292, 5.81, 6.889], [9.367, 6.602, 1.931], [1.665, 3.354, 5.388], [8.897, 10.316, 9.691], [6.895, 3.399, 4.589], [5.624, 5.73, 3.702], [2.901, 1.919, 1.036], [6.729, 0.215, 0.262], [2.139, 5.316, 3.332], [7.018, 5.331, 6.746], [6.38, 8.44, 8.973], [5.619, 5.288, 1.202], [3.388, 7.262, 4.834], [3.986, 9.513, 6.891], [4.58, 9.304, 4.044], [6.347, 7.89, 5.691], [5.772, 5.535, 8.875], [5.807, 2.659, 1.841], [6.826, 3.042, 9.707], [0.274, 1.989, 2.104], [8.11, 5.906, 4.041], [8.694, 9.244, 1.727], [1.698, 1.547, 8.772], [3.973, 3.101, 3.576], [0.376, 9.957, 2.699], [3.078, 3.749, 8.347], [9.929, 5.257, 5.588], [7.461, 0.569, 3.457], [0.452, 1.486, 6.423], [7.006, 1.126, 7.763], [0.216, 6.08, 8.903], [2.823, 0.521, 3.155], [5.074, 0.457, 2.177], [6.372, 7.867, 2.762], [8.346, 1.853, 1.48], [0.533, 7.406, 3.589], [7.282, 6.997, 0.501], [4.349, 0.72, 8.928], [3.027, 8.04, 2.241], [4.396, 7.171, 7.541], [9.475, 2.189, 9.234], [1.179, 0.226, 0.265], [9.454, 1.752, 4.278], [8.437, 4.878, 9.06], [8.017, 4.553, 1.44], [8.491, 7.547, 7.413], [3.381, 1.757, 6.516], [5.557, 3.346, 7.485], [0.234, 9.797, 8.133], [4.191, 7.364, 10.278], [0.612, 7.608, 6.922], [9.202, 7.854, 9.853], [2.336, 8.297, 8.856], [5.568, 1.015, 5.641], [8.587, 3.107, 6.258], [10.336, 4.364, 0.361], [1.803, 9.593, 5.554], [3.526, 9.694, 0.404], [0.937, 7.864, 0.593], [0.436, 3.918, 7.575]], "Ti": [[9.278, 0.665, 2.733], [1.981, 2.711, 7.393], [0.101, 10.118, 6.339], [6.887, 7.231, 7.358], [5.322, 7.597, 4.32], [9.103, 6.085, 0.109], [7.047, 6.235, 2.46], [7.691, 1.35, 9.436], [9.598, 3.447, 1.78], [7.831, 9.018, 0.118], [0.418, 7.939, 8.853], [5.11, 1.606, 7.407], [10.247, 3.066, 5.359]]}}, "structure_relaxed_by_dft": {"cubic_cell_side_angstrom": 10.418, "positions_angstrom": {"Al": [[9.935, 3.906, 9.08], [5.656, 6.485, 10.326], [6.52, 3.832, 0.839], [10.301, 8.278, 2.049], [7.972, 4.712, 5.421], [2.822, 4.178, 4.406], [5.363, 4.036, 4.258], [6.69, 1.062, 1.914], [4.174, 1.965, 2.242], [2.669, 8.079, 0.433], [9.873, 5.942, 3.752], [6.915, 4.295, 8.299], [2.28, 6.982, 3.447], [3.93, 9.592, 2.374], [0.517, 5.741, 7.079], [2.852, 0.877, 10.031], [0.131, 0.714, 9.341], [1.535, 0.811, 1.911]], "Hf": [[2.639, 7.872, 6.62], [4.182, 5.134, 7.425], [4.448, 8.968, 8.853], [3.566, 0.206, 5.198], [7.598, 1.393, 5.406]], "O": [[4.204, 4.572, 5.507], [10.018, 4.163, 3.423], [8.834, 10.235, 5.822], [2.301, 5.817, 6.884], [9.39, 6.598, 1.92], [1.661, 3.389, 5.401], [8.901, 10.32, 9.674], [6.918, 3.394, 4.608], [5.606, 5.693, 3.686], [2.913, 1.917, 1.04], [6.742, 0.217, 0.257], [2.204, 5.287, 3.286], [7.01, 5.339, 6.757], [6.367, 8.413, 8.994], [5.618, 5.284, 1.18], [3.369, 7.237, 4.828], [3.985, 9.523, 6.893], [4.563, 9.293, 4.058], [6.308, 7.846, 5.666], [5.766, 5.529, 8.877], [5.812, 2.651, 1.848], [6.83, 3.04, 9.709], [0.278, 1.991, 2.132], [8.093, 5.906, 4.035], [8.691, 9.215, 1.714], [1.701, 1.559, 8.773], [3.987, 3.052, 3.616], [0.368, 9.961, 2.699], [3.083, 3.767, 8.362], [9.915, 5.282, 5.603], [7.476, 0.585, 3.468], [0.458, 1.506, 6.428], [7.029, 1.147, 7.745], [0.224, 6.093, 8.908], [2.822, 0.516, 3.153], [5.091, 0.437, 2.19], [6.299, 7.843, 2.714], [8.36, 1.847, 1.491], [0.542, 7.387, 3.581], [7.291, 6.976, 0.499], [4.338, 0.725, 8.924], [3.034, 8.031, 2.237], [4.393, 7.183, 7.548], [9.484, 2.191, 9.227], [1.176, 0.237, 0.262], [9.456, 1.794, 4.293], [8.439, 4.886, 9.068], [8.011, 4.541, 1.469], [8.465, 7.595, 7.378], [3.388, 1.774, 6.521], [5.557, 3.356, 7.483], [0.261, 9.807, 8.127], [4.191, 7.362, 10.282], [0.615, 7.61, 6.947], [9.198, 7.847, 9.838], [2.343, 8.307, 8.868], [5.572, 1.022, 5.644], [8.6, 3.13, 6.295], [10.326, 4.36, 0.366], [1.816, 9.595, 5.559], [3.521, 9.702, 0.408], [0.933, 7.887, 0.589], [0.436, 3.938, 7.581]], "Ti": [[9.292, 0.688, 2.782], [1.994, 2.729, 7.402], [0.122, 10.142, 6.332], [6.867, 7.237, 7.35], [5.276, 7.577, 4.301], [9.106, 6.093, 0.112], [7.009, 6.217, 2.459], [7.71, 1.346, 9.431], [9.6, 3.45, 1.797], [7.836, 9.012, 0.112], [0.43, 7.958, 8.87], [5.114, 1.618, 7.412], [10.252, 3.102, 5.379]]}}, "run_times": ["melt and quench on the learned potential PET-MAD-S 1.6 (with VASP's single points, to correct its pressure), 6 runs (96 to 101 atoms): 5,186 to 7,760 s each on 4 vCPUs (AMD EPYC, Intel Xeon).", "r²SCAN+rVV10 relaxation in VASP, 6 runs (96 to 101 atoms): 237 to 1,287 s each on 16 vCPUs (AMD EPYC, Intel Xeon).", "r²SCAN response to a field in VASP, 4 runs (99 to 101 atoms): 1,032 to 1,773 s each on 16 vCPUs (AMD EPYC, Intel Xeon).", "r²SCAN+rVV10 force constants in VASP, 4 runs (99 to 101 atoms): 838 to 1,122 s each on 16 vCPUs (AMD EPYC, Intel Xeon).", "r²SCAN+rVV10 elastic constants in VASP, 6 runs (96 to 101 atoms): 848 to 3,186 s each on 16 vCPUs (AMD EPYC, Intel Xeon).", "HSE06 levels in VASP, 4 runs (99 to 101 atoms): 119 to 314 s each on 16 vCPUs (AMD EPYC).", "r²SCAN optical spectrum in VASP, 4 runs (99 to 101 atoms): 516 to 871 s each on 16 vCPUs (AMD EPYC, Intel Xeon)."]}